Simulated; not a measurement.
{"formula": "Zr2CuP", "space_group": "Amm2", "property": "relaxed structure and formation energy", "method": {"name": "r²SCAN", "program": "dft", "known_error": "On compounds other than oxides and halides in our tests, it missed measured formation enthalpies by 0.06 eV per atom and volumes by 1.6% on average. Its competing phases and elements may have used any of our builds. Put on one zero, their energies agreed within 0.13 meV per atom in nine of ten, but about one magnetic run in fifty ended in another state."}, "notes": ["A learned potential took the relaxation's first steps, and DFT finished it. No distortion of lower symmetry was looked for, except any that an order of spins or orbitals brings, so the crystal may be unstable against one.", "The hull is built from a list of measured and predicted phases of these elements, in the same method. Most of those were relaxed by a learned potential and then loosely by DFT, which in a few left the potential's cell as it was.", "In our tests the cohesive energies of 22 transition metals missed by 0.4 eV per atom on average, and a compound carries its elements' errors in proportion.", "The states at the Fermi level are averaged over about 0.1 eV.", "A label such as Zr1 counts that element's sites, in the structure's order.", "The formation energy is relative to ω-Zr (lower in r²SCAN than its usual form), fcc Cu and black P (measured enthalpies usually start from red P or else from white P, which lies higher)."], "caution": "Some of these results are doubtful; see the notes after them.", "structure": {"cell": {"a": 3.667, "b": 3.726, "c": 10.007}, "sites": [["Zr", "2a", 0, 0, 0], ["Zr", "2b", 0.5, 0, 0.2974], ["Cu", "2a", 0, 0, 0.7197], ["P", "2b", 0.5, 0, 0.5747]], "relaxed_in": "r²SCAN", "before_relaxation": {"source": "a calculated one from the Alexandria database", "space_group": "Amm2", "cell": {"a": 3.69, "b": 3.736, "c": 10.04}, "sites": [["Zr", "2a", 0, 0, 0], ["Zr", "2b", 0.5, 0, 0.2975], ["Cu", "2a", 0, 0, 0.72], ["P", "2b", 0.5, 0, 0.5738]]}}, "values": {"formation_energy_eV_per_atom": -0.936, "energy_above_hull_meV_per_atom": 6, "cohesive_energy_eV_per_atom": 5.6, "band_gap_eV": 0.0, "states_at_fermi_level_per_eV_per_atom": 0.53, "unenhanced_sommerfeld_coefficient_mJ_per_K2_per_mol_of_atoms": 1.25, "density_g_per_cm3": 6.73, "volume_Å3_per_atom": 17.09, "magnetic_order": "none", "dimensions_of_bonding": 3, "is_polar": true, "nearest_neighbours_Å": {"Cu–P": 2.34, "Zr–P": 2.72, "Zr–Cu": 2.73}, "neighbours": {"Zr1": "4 P at 2.72 Å, 3 Cu (1 at 2.80 and 2 at 2.88 Å) and 10 Zr at 3.31 to 3.73 Å", "Zr2": "4 Cu at 2.73 Å, 3 P (1 at 2.77 and 2 at 2.90 Å) and 10 Zr at 3.31 to 3.73 Å", "Cu": "2 P at 2.34 Å (103° apart) and 7 Zr (4 at 2.73, 1 at 2.80 and 2 at 2.88 Å)", "P": "2 Cu at 2.34 Å (103° apart) and 7 Zr (4 at 2.72, 1 at 2.77 and 2 at 2.90 Å)"}, "shortest_distances_of_other_pairs_Å": {"Cu–Cu": 3.67}, "lowest_mixture_of_other_formulas": [{"formula": "Zr3P2", "space_group": "Pnma", "share_of_atoms": 0.395, "formation_energy_eV_per_atom": -1.387, "structure_is_by_analogy": true}, {"formula": "Zr9Cu2P4", "space_group": "P4/mbm", "share_of_atoms": 0.345, "formation_energy_eV_per_atom": -1.009, "structure_is_by_analogy": true}, {"formula": "Zr14Cu51", "space_group": "P-6", "share_of_atoms": 0.26, "formation_energy_eV_per_atom": -0.176, "structure_is_from": "the Materials Project"}], "energy_above_that_mixture_meV_per_atom": 6}, "notes_on_the_results": {"notes": ["Through its 4 P, Zr1 shares edges with 6 Zr, and corners with 12 Zr (Zr–P–Zr 74 to 148°). Through its 3 P, Zr2 shares edges with 2 Zr, and corners with 14 Zr (Zr–P–Zr 74 to 140°). That count leaves out Cu.", "Another structure of this formula, one from Alexandria in space group P2_1/m, lies 6 meV per atom below the crystal. That structure has a formation energy of −0.942 eV per atom and 17.1 Å³ per atom, and is listed with 8 atoms in its primitive cell. On its own mesh of k-points, that structure's gap is zero in r²SCAN.", "No lower state came from starting with parallel or opposed spins."]}, "run_times": {"relaxation_and_ground_state": ["The learned potential PET-MAD, first guess at the structure, which DFT may not use (4 atoms): 15 s on 4 vCPUs (AMD EPYC).", "r²SCAN single point, 11 runs: from 7 s (4 atoms, 480 k-points, light settings) to 31 s (8 atoms, 240 k-points, spin-polarised, light settings) on 4 vCPUs (AMD EPYC), summing to 2.6 min.", "r²SCAN single point (8 atoms, 270 k-points, spin-polarised, light settings): 13 s on 16 vCPUs (AMD EPYC).", "r²SCAN relaxation (4 atoms, 560 k-points, 6 steps): 19 s on 4 vCPUs (AMD EPYC).", "r²SCAN relaxation (4 atoms, 3,240 k-points, 5 steps): 16 s on 16 vCPUs (AMD EPYC).", "r²SCAN single point with band energies (4 atoms, 672 k-points, bands at 506 k-points): 21 s on 4 vCPUs (AMD EPYC).", "Together these used 22 vCPU-minutes."]}}